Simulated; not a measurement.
{"material": "amorphous Si₂N₂O", "defect": "Tl in place of Si", "method": "These results are calculated by density functional theory, in the hybrid HSE06 unless a key names another functional. The film is modelled by 6 periodic cells, with no surface, which were chosen from 32 for a low energy, a wide gap and few dangling bonds. First the learned potential PET-MAD-S 1.6 quenched 1 from the melt at about 60 K/ps, with springs to keep hot anions from pairing; learned NEP potentials quenched 5 from the melt at about 4 K/ps and a chosen density, with springs against gas molecules, and the learned PET-MAD-S 1.6 annealed those. r²SCAN then aged each by keeping whichever of over 100 local disturbances lowered it, and r²SCAN+rVV10 relaxed it to zero stress. Plain r²SCAN then relaxed its atoms once more. Each site is a random Si atom of a cell. The film only relaxes about the defect, and isn't melted or annealed with it, so an impurity that was there during growth may be bonded otherwise. Our plane-wave PAW DFT code relaxed each charge at fixed volume and spin, first in r²SCAN (500 eV) from distorted starts and from the neighbouring charges' structures, and then in HSE06 (450 eV) from the best of those, at the k-point (¼, ¼, ¼), with Γ too for the band edges. Spin–orbit coupling and zero-point motion are left out. Charged cells have Kumagai and Oba's correction, and vertical levels that of Gake et al., both in our own code, with the film's dielectric constants from perturbation theory in r²SCAN, at Γ in one to three of its cells.", "known_error": "In our tests, mostly on vacancies, H and main-group guests in oxides and nitrides, a site's thermodynamic level in HSE06 moved by 0.05 eV in VASP at the same structures (root mean square), by 0.2 in a cell four times as large, and by 0.2 with 60% more starts, which moved a mean of six sites by 0.1. Most hardly moved, and a few by 1 eV or more. Those starts moved HSE06's vertical levels by 0.4 eV, and formation energies in both HSE06 and r²SCAN by 0.2, apart from two sites in Si₃N₄. Where we compared them, HSE06's gaps of such cells lay from about 1.5 eV under measured ones (SiO₂ and AlN) to about 1 over (Nb₂O₅), so whether a level near an edge is in a real film's gap isn't settled.", "check_against_measurements": "We found no measured level of an identified defect in an amorphous nitride. In HSE06, eleven vertical levels in amorphous oxides were 0.9 eV from measured absorption, photoemission and detrapping energies (root mean square), which misses our bar of 0.6, though an absorption also has the attraction that these leave out. The error in a change was 1.2 eV, against 2.1 for predicting none. HSE06's thermodynamic levels in two silicate glasses failed against redox potentials in melts: under 80% of pairs were in order, and changes were worse than predicting none. A melt compensates each charge and these cells don't, and the errors follow the defect's charge, by about 1 eV for each unit.", "definitions": "A level is the Fermi level at which two relaxed charges are equal in energy, whatever barrier lies between them. A vertical level keeps the atoms of its first charge, and has no attraction between electron and hole. Each method's edges are its own highest filled and lowest empty levels of the same cell with nothing added. They can be tail states, and they and the film's own traps can lie on the miscoordinated atoms that a fast quench leaves. U is the level at which a charge gains an electron less that at which it loses one. It is given only at sites where every carrier is on or beside the defect, and the spin on the Tl changes in both steps with no bond between anions made or broken, so its mean needn't be the difference of the mean levels. A carrier counts as spread if under about half of it lies in a sphere of 15 atoms' volume. So small a cell can't hold a shallow, hydrogen-like state. A state with no unpaired electron is spin-restricted. Each method has its own state of each charge, which is the lowest that it found, except that one with a spread carrier has to be 0.7 eV lower to count, and one with a carrier trapped elsewhere 0.5 eV. Charges that weren't tried can be lower, as the film itself can trap further carriers. A bond is any contact within 0.45 Å of the covalent radii's sum that no third atom bridges at over 80°. Formation energies have the Fermi level at the method's own valence edge, and exchange atoms with hcp Tl and Si. They leave out what the glass itself gained, where undoing the defect shows a gain. If the Tl held all the change, its formal valence would be the charge plus 4. An atom's spin or share is that in its Voronoi cell.", "charges_tried": ["0", "−1", "−2"], "charges_left_out_as_too_large_for_the_cell": ["−3"], "site": "6 of 6", "place_angstrom": [1.33, 10.3, 9.33], "bonds_of_the_Si_that_was_there_in_r2scan": "N at 1.70, N at 1.80, N at 1.81, N at 1.82 Å", "the_host_cells_atoms_by_number_of_bonds_in_r2scan": {"N": {"3": 44}, "O": {"2": 20, "3": 2}, "Si": {"4": 42, "5": 2}}, "structure_before_relaxing_made_from_the_r2scan_host": {"lattice_angstrom": [[10.602, 0.083, -0.054], [0.084, 11.062, -0.032], [-0.054, -0.032, 10.816]], "positions_angstrom": {"N1": [1.18, 4.73, 6.43], "N2": [1.58, 5.72, 3.87], "N3": [7.95, 3.45, 2.6], "N4": [6.39, 2.63, 0.89], "N5": [0.71, 10.54, 4.69], "N6": [7.68, 6.04, 6.36], "N7": [5.09, 1.87, 3.32], "N8": [0.5, 0.35, 10.41], "N9": [1.75, 10.67, 7.6], "N10": [3.73, 3.99, 5.15], "N11": [10.57, 3.55, 3.62], "N12": [10.17, 7.51, 6.52], "N13": [0.47, 1.92, 6.33], "N14": [1.13, 6.64, 10.46], "N15": [5.77, 1.3, 9.47], "N16": [9.42, 2.08, 1.14], "N17": [5.32, 9.5, 9.59], "N18": [10.58, 5.58, 1.64], "N19": [3.13, 9.51, 5.32], "N20": [6.38, 7.42, 2.72], "N21": [7.07, 0.59, 7.64], "N22": [2.62, 10.17, 10.61], "N23": [6.09, 7.38, 8.45], "N24": [8.04, 8.15, 4.47], "N25": [5.72, 9.97, 3.44], "N26": [0.22, 8.9, 9.09], "N27": [7.38, 8.5, 0.16], "N28": [8.34, 10.9, 10.56], "N29": [8.08, 9.09, 7.98], "N30": [3.73, 8.57, 7.42], "N31": [8.54, 4.3, 10.58], "N32": [3.04, 10.73, 2.77], "N33": [9.77, 10.49, 6.89], "N34": [2.86, 6.34, 1.61], "N35": [1.71, 4.02, 0.22], "N36": [4.87, 0.29, 1.04], "N37": [4.46, 8.61, 1.33], "N38": [9.27, 6.07, 4.09], "N39": [8.59, 10.11, 2.65], "N40": [3.58, 7.42, 9.87], "N41": [3.68, 2.65, 10.72], "N42": [8.71, 1.93, 9.42], "N43": [9.44, 1.37, 3.97], "N44": [8.12, 6.32, 1.61], "O45": [0.46, 10.69, 2.09], "O46": [4.87, 2.58, 7.28], "O47": [5.35, 7.4, 5.78], "O48": [2.03, 2.79, 8.4], "O49": [5.41, 4.29, 3.02], "O50": [7.57, 10.56, 5.29], "O51": [3.0, 5.02, 9.05], "O52": [4.33, 0.14, 7.2], "O53": [5.16, 5.25, 7.16], "O54": [7.67, 3.92, 7.96], "O55": [6.46, 3.69, 5.6], "O56": [5.51, 6.3, 0.45], "O57": [1.63, 7.01, 8.02], "O58": [2.65, 6.65, 5.86], "O59": [9.03, 3.58, 5.77], "O60": [1.61, 8.43, 3.27], "O61": [1.81, 1.58, 1.53], "O62": [2.93, 3.52, 2.62], "O63": [3.9, 7.56, 3.81], "O64": [10.26, 3.92, 8.35], "O65": [10.0, 8.79, 0.72], "O66": [9.3, 6.73, 10.06], "Si67": [0.99, 6.46, 6.71], "Si68": [0.83, 3.27, 7.41], "Si69": [1.46, 5.56, 0.87], "Si70": [4.6, 0.22, 2.77], "Si71": [0.49, 0.11, 6.39], "Si72": [4.19, 3.35, 3.59], "Si73": [10.58, 5.25, 3.33], "Si74": [7.97, 6.9, 3.22], "Si75": [5.02, 3.87, 6.34], "Si76": [5.09, 8.48, 2.91], "Si77": [4.08, 7.1, 0.64], "Si78": [2.56, 2.9, 1.18], "Si79": [10.09, 2.6, 5.0], "Si80": [8.82, 3.58, 9.04], "Si81": [7.42, 0.81, 9.34], "Si82": [8.55, 9.61, 0.88], "Si83": [2.66, 3.58, 9.68], "Si84": [7.76, 4.31, 6.38], "Si85": [2.15, 9.88, 3.95], "Si86": [10.47, 7.86, 10.28], "Si87": [4.6, 8.18, 8.77], "Si88": [8.03, 3.11, 0.84], "Si89": [3.24, 10.12, 6.94], "Si90": [9.8, 8.94, 7.67], "Si91": [5.43, 1.14, 7.81], "Si92": [4.38, 9.95, 0.17], "Si93": [2.38, 5.04, 5.22], "Si94": [8.05, 10.49, 6.83], "Si95": [1.72, 11.09, 1.07], "Si96": [9.41, 2.57, 2.75], "Si97": [3.81, 7.97, 5.78], "Si98": [6.9, 8.67, 9.28], "Si99": [6.31, 2.99, 2.57], "Si100": [2.34, 6.48, 9.31], "Si101": [8.84, 7.02, 5.48], "Si102": [10.1, 10.91, 3.35], "Si103": [6.14, 6.57, 6.96], "Si104": [2.43, 7.05, 3.11], "Si105": [5.16, 1.74, 0.12], "Si106": [7.42, 9.69, 3.92], "Si107": [9.22, 5.72, 0.52], "Si108": [6.75, 7.16, 1.07], "Si109": [9.57, 1.02, 10.62], "Tl110": [1.33, 10.3, 9.33]}}, "gap_in_hse06_ev": 4.62, "gap_in_r2scan_ev": 3.67, "levels": [{"charges": "0/−1", "above_valence_edge_in_hse06_ev": 1.66, "below_conduction_edge_in_hse06_ev": 2.96, "above_valence_edge_in_r2scan_ev": 1.03, "notes_on_hse06": ["Here the spin changes on the atoms beside the Tl, and hardly on the Tl itself."]}, {"charges": "−1/−2", "above_valence_edge_in_hse06_ev": 3.66, "below_conduction_edge_in_hse06_ev": 0.96, "above_valence_edge_in_r2scan_ev": 2.9, "notes_on_hse06": ["Here a carrier lies mainly on the film's atoms beyond the defect's first neighbours at charge −2, in a trap that the film has anyway or that the defect made."]}], "vertical_levels": [{"from_charge": "0", "to_charge": "−1", "above_valence_edge_in_hse06_ev": 3.18, "below_conduction_edge_in_hse06_ev": 1.44}, {"from_charge": "−1", "to_charge": "0", "above_valence_edge_in_hse06_ev": 0.32, "below_conduction_edge_in_hse06_ev": 4.3}], "states_in_hse06": [{"charge": "0", "unpaired_electrons": 1, "carriers": "on or beside the defect", "lowest_of_the_charges_tried_at_fermi_levels": "below 1.66 eV", "formation_energy_in_r2scan_ev": 5.65, "bonds_of_the_added_Tl": "N at 2.11, N at 2.13, N at 2.14, N at 2.19 Å", "atoms_with_most_spin": [{"atom": "N8", "spin": 0.88, "from_the_added_atom_angstrom": 2.1, "bonds": "Si at 1.67, Tl at 2.13 Å"}], "other_minima": [{"uncorrected_energy_over_this_in_hse06_ev": 0.29, "unpaired_electrons": 1}], "unpaired_electrons_tried_in_either_method": [1], "starts": {"HSE06": 3, "r²SCAN": 15}, "largest_force_ev_per_angstrom": 0.031, "relaxed_positions_of_atoms_that_moved_over_0.15_angstrom": {"N8": [0.35, 1.11, 9.84], "N9": [1.9, 10.79, 7.21], "N15": [5.68, 1.18, 9.47], "N19": [3.26, 9.41, 5.22], "N22": [2.7, 10.22, 11.01], "N26": [0.06, 8.78, 9.05], "N32": [3.1, 10.84, 2.94], "N42": [8.38, 2.11, 9.68], "O52": [4.52, 0.08, 7.04], "O61": [1.67, 1.52, 1.33], "O62": [2.88, 3.31, 2.66], "Si70": [4.73, 0.24, 2.85], "Si89": [3.36, 10.13, 6.78], "Si95": [2.07, 11.03, 1.55], "Tl110": [1.51, 10.41, 9.28]}}, {"charge": "−1", "unpaired_electrons": 0, "lowest_of_the_charges_tried_at_fermi_levels": "above 1.66 eV and below 3.66 eV", "formation_energy_in_r2scan_ev": 6.68, "correction_included_in_hse06_ev": 0.1, "bonds_of_the_added_Tl": "N at 2.10, N at 2.10, N at 2.13, N at 2.23 Å", "unpaired_electrons_tried_in_either_method": [0], "starts": {"HSE06": 1, "r²SCAN": 9}, "largest_force_ev_per_angstrom": 0.03, "relaxed_positions_of_atoms_that_moved_over_0.15_angstrom": {"N8": [0.6, 0.64, 10.6], "N9": [1.92, 10.82, 7.15], "N19": [3.24, 9.43, 5.19], "N22": [2.76, 10.28, 10.91], "N26": [0.05, 8.74, 9.02], "N36": [5.06, 0.3, 1.12], "O52": [4.53, 0.09, 7.09], "O61": [1.85, 1.64, 1.81], "Si71": [0.5, 0.12, 6.24], "Si89": [3.37, 10.15, 6.73], "Tl110": [1.55, 10.39, 9.17]}}, {"charge": "−2", "unpaired_electrons": 1, "carriers": "some trapped elsewhere in the film", "lowest_of_the_charges_tried_at_fermi_levels": "above 3.66 eV", "formation_energy_in_r2scan_ev": 9.58, "correction_included_in_hse06_ev": 0.65, "bonds_of_the_added_Tl": "N at 2.09, N at 2.10, N at 2.13, N at 2.23 Å", "atoms_with_most_spin": [{"atom": "Si67", "spin": 0.56, "from_the_added_atom_angstrom": 4.7, "bonds": "O at 1.60, N at 1.73, N at 1.85 Å"}, {"atom": "N12", "spin": 0.1, "from_the_added_atom_angstrom": 4.5, "bonds": "Si at 1.71, Si at 1.73, Si at 1.77 Å"}], "other_minima": [{"uncorrected_energy_over_this_in_hse06_ev": 1.0, "unpaired_electrons": 1, "carriers": "on or beside the defect"}], "unpaired_electrons_tried_in_either_method": [1], "starts": {"HSE06": 2, "r²SCAN": 12}, "largest_force_ev_per_angstrom": 0.041, "relaxed_positions_of_atoms_that_moved_over_0.15_angstrom": {"N8": [0.58, 0.64, 10.6], "N9": [1.89, 10.77, 7.13], "N12": [9.86, 7.47, 6.68], "N19": [3.26, 9.38, 5.18], "N21": [7.13, 0.74, 7.61], "N22": [2.74, 10.27, 10.9], "N26": [0.01, 8.77, 9.03], "N29": [7.93, 9.23, 7.96], "N36": [5.02, 0.3, 1.11], "O46": [4.81, 2.6, 7.42], "O47": [5.49, 7.48, 5.78], "O52": [4.49, 0.1, 7.09], "O55": [6.4, 3.58, 5.69], "O57": [1.62, 6.94, 7.85], "O58": [3.13, 6.44, 5.83], "O61": [1.86, 1.64, 1.8], "O63": [3.99, 7.47, 3.7], "Si67": [0.73, 6.48, 6.61], "Si71": [0.47, 0.09, 6.23], "Si89": [3.37, 10.12, 6.72], "Si90": [9.63, 8.92, 7.67], "Tl110": [1.52, 10.41, 9.16]}}]}